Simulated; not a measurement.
{"formula": "Y2IrSi3", "space_group": "Fmmm", "property": "relaxed structure and formation energy", "method": {"name": "r²SCAN", "program": "dft", "known_error": "On alloys and other crystals with few anions or none in our tests, it missed measured formation enthalpies by 0.05 eV per atom and volumes by 1.5% on average. Its competing phases and elements may have used any of our builds. Put on one zero, their energies agreed within 0.13 meV per atom in nine of ten, but about one magnetic run in fifty ended in another state."}, "notes": ["A learned potential took the relaxation's first steps, and DFT finished it. No distortion of lower symmetry was looked for, except any that an order of spins or orbitals brings, so the crystal may be unstable against one.", "The values with spin–orbit coupling rest on a further run, with no atom moved. All the others leave it out.", "The hull is built from a list of measured and predicted phases of these elements, in the same method. Most of those were relaxed by a learned potential and then loosely by DFT, which in a few left the potential's cell as it was.", "In our tests the cohesive energies of 22 transition metals missed by 0.4 eV per atom on average, and a compound carries its elements' errors in proportion.", "The states at the Fermi level are averaged over about 0.1 eV.", "A label such as Y1 counts that element's sites, in the structure's order.", "The formation energy is relative to hcp Y (ferromagnetic in r²SCAN, unlike the real metal; the moments lower that metal by about 40 meV per Y atom), fcc Ir and diamond Si."], "values": {"formation_energy_eV_per_atom": -1.003, "energy_above_hull_meV_per_atom": 0, "cohesive_energy_eV_per_atom": 5.9, "band_gap_eV": 0.0, "states_at_fermi_level_per_eV_per_atom": 0.26, "unenhanced_sommerfeld_coefficient_mJ_per_K2_per_mol_of_atoms": 0.62, "density_g_per_cm3": 6.49, "volume_Å3_per_atom": 19.38, "magnetic_order": "none", "formation_energy_with_spin_orbit_eV_per_atom": -0.998, "band_gap_with_spin_orbit_eV": 0.0, "states_at_fermi_level_with_spin_orbit_per_eV_per_atom": 0.28, "dimensions_of_bonding": 3, "is_polar": false, "nearest_neighbours_Å": {"Ir–Si": 2.33, "Y–Ir": 3.08, "Y–Si": 3.1}, "neighbours": {"Y1": "8 Si at 3.10 Å and 4 Ir at 3.11 Å", "Y2": "2 Ir at 3.08 Å and 10 Si (4 at 3.10, 4 at 3.12 and 2 at 3.13 Å)", "Ir": "3 Si (2 at 2.33 and 1 at 2.34 Å) and 6 Y (2 at 3.08 and 4 at 3.11 Å)", "Si1": "1 Ir at 2.34 Å, 2 Si at 2.35 Å and 6 Y (4 at 3.10 and 2 at 3.13 Å)", "Si2": "1 Ir at 2.33 Å, 2 Si at 2.35 and 2.36 Å and 6 Y (4 at 3.10 and 2 at 3.12 Å)"}, "lowest_mixture_of_other_formulas": [{"formula": "Y2Ir3Si5", "space_group": "Ibam", "share_of_atoms": 0.556, "formation_energy_eV_per_atom": -1.048, "structure_is_from": "the Materials Project"}, {"formula": "YSi", "space_group": "Cmcm", "share_of_atoms": 0.444, "formation_energy_eV_per_atom": -0.9, "structure_is_from": "the Materials Project"}], "energy_above_that_mixture_meV_per_atom": -21}, "structure": {"cell": {"a": 8.156, "b": 8.124, "c": 14.045}, "sites": [["Y", "8f", 0.25, 0.25, 0.25], ["Y", "8g", 0.2477, 0, 0], ["Ir", "8i", 0, 0, 0.166], ["Si", "8i", 0, 0, 0.3323], ["Si", "16m", 0, 0.2503, 0.4161]], "relaxed_in": "r²SCAN", "before_relaxation": {"source": "a calculated one from the Alexandria database", "space_group": "Fmmm", "cell": {"a": 8.117, "b": 8.161, "c": 14.118}, "sites": [["Y", "8f", 0.25, 0.25, 0.25], ["Y", "8g", 0.2486, 0, 0], ["Ir", "8i", 0, 0, 0.1663], ["Si", "8i", 0, 0, 0.3329], ["Si", "16m", 0, 0.2498, 0.4163]]}}, "notes_on_the_results": {"notes": ["Another structure of this formula, one built by analogy in space group P6_3/mmc, lies 3 meV per atom below the crystal, which counts as a tie, and has nearly the same volume.", "No lower state came from starting with parallel spins.", "Its electrons could fill whole bands, but these overlap the next by at least 0.98 eV."]}, "run_times": {"relaxation_and_ground_state": ["The learned potential PET-MAD, first guess at the structure, which DFT may not use (12 atoms): 13 s on 4 vCPUs (AMD EPYC).", "r²SCAN single point, 4 runs (12 atoms): from 10 s (36 k-points, spin-polarised) to 19 s (144 k-points, spin-polarised, light settings) on 4 vCPUs (AMD EPYC), summing to 55 s.", "r²SCAN single point (12 atoms, 400 k-points): 8 s on 16 vCPUs (AMD EPYC).", "r²SCAN relaxation (12 atoms, 192 k-points, 5 steps): 10 s on 16 vCPUs (AMD EPYC).", "r²SCAN single point with band energies (12 atoms, 180 k-points, bands at 160 k-points): 12 s on 16 vCPUs (AMD EPYC).", "r²SCAN single point with density of states (12 atoms, 75 k-points, 600-point k-mesh for the density of states): 11 s on 16 vCPUs (AMD EPYC).", "r²SCAN+SOC single point with density of states (12 atoms, 75 k-points, 600-point k-mesh for the density of states): 20 s on 16 vCPUs (AMD EPYC).", "Together these used 21 vCPU-minutes."]}}